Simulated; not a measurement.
{"formula": "LaPS4", "space_group": "I4_1/acd", "property": "point defect", "of": {"defect": "O on S's site", "site": ["S", "32g", 0.0703, 0.0017, 0.8356]}, "method": {"name": "r²SCAN+rVV10 supercell at one k-point, searched from several starting structures in PBEsol, corrected for its size, and set against HSE06's band edges", "program": "VASP 6.6.1, with our DFT code for the band edges and the permittivity, and pydefect 0.10.1 for the correction", "known_error": "This sort of defect wasn't checked systematically, but donors' levels deeper than 0.1 eV were 0.4 eV from measured ones on average, and anion vacancies' 0.6 eV; formation energies were 0.5 eV off for Schottky and Frenkel pairs, nearly all in halides, and a like calculation of neutral oxygen vacancies was 0.8 eV off."}, "notes": ["Charges from +2 to −2 were calculated, in a supercell of 48 atoms whose images lie 11.0 Å apart. There, at one mean-value k-point, away from Γ, VASP relaxed 17 defect structures with PBEsol, and then, with r²SCAN+rVV10, the best at each charge that the defect held. A relaxation stops, often at its first step in the second functional, once it is predicted to gain under 4 meV more in the first or 8 meV in the second, and that gain is counted. One that runs out of steps may have up to 50 meV left. The size correction (after Kumagai and Oba) uses a static permittivity of 9.0 to 10.7 by axis. Of two sites it is on the one that is lowest at a charge of 0, by 0.11 eV in PBEsol. Its other charges were started only there, and on another site its levels may differ.", "An electron that might trap itself beside it wasn't sought. Only the nearest neighbours are listed, so longer bonds may be left out.", "The remaining notes are on the crystal's structure and ground state.", "The gap in r²SCAN+rVV10 is typically 20 to 30% too narrow, by our tests."], "caution": "Some of these results are doubtful; see the notes after them.", "values": {"stable_charges": null, "transition_levels": null, "formation_energy_with_fermi_level_at_valence_band_top_eV": null, "formation_energy_with_fermi_level_in_mid_gap_eV": null}, "structure": {"origin_choice": 2, "cell": {"a": 11.003, "c": 19.516}, "sites": [["La", "8a", 0, 0.25, 0.375], ["La", "8b", 0, 0.25, 0.125], ["P", "16e", 0.0363, 0, 0.25], ["S", "32g", 0.0703, 0.0017, 0.8356], ["S", "32g", 0.095, 0.112, 0.0018]], "relaxed_in": "r²SCAN+rVV10", "starting_structure": "a calculated one from the Materials Project"}, "ground_state": {"method": "r²SCAN+rVV10", "program": "our DFT code", "energy_above_hull_meV_per_atom": 0, "magnetic_order": "none"}, "notes_on_the_results": {"notes": ["The band edges are HSE06's, by our DFT code, 3.5 eV apart. Aligned by the mean electrostatic potential, HSE06's valence-band top lies 0.39 eV below r²SCAN+rVV10's, and its conduction-band bottom 0.28 eV above r²SCAN+rVV10's, whose gap is 2.86 eV with the supercell's settings. Unless it is said below, a deep level stays put while those edges move, so its depth changes by that edge's shift.", "The defect's levels aren't settled, since at a charge of +2 the whole cell rearranged. Started from the same rearrangement, the perfect supercell gains nothing that matters in PBEsol, so the rearrangement is the defect's own, and reaches too far for this cell.", "The study goes on without counting those runs of the defect, so none of the numbers below is settled. As the Fermi level rises through the gap, the defect's charge goes from +1 to 0, then −2. (+1/0) lies 0.24 eV above the valence-band top and 3.30 eV below the conduction-band bottom: its hole traps itself on a pair of S that were 3.73 Å apart. That comes from the closed shell's own orbital, counted from the band edge, which avoids the self-interaction that spreads such a carrier. This level moves with that edge, so HSE06's shift is no part of its depth. This study doesn't try the perfect crystal, which may trap a hole as deeply by itself. (0/−2) lies 3.47 eV above the valence-band top and 0.07 eV below the conduction-band bottom. It takes more than one electron at once (negative U), and there the charge −1 lies 1.02 eV higher.", "At a charge of 0, it has 1 P at 1.57 Å and 2 La at 2.66 to 2.71 Å, where S had 1 P at 2.04 Å and 2 La at 2.94 to 2.98 Å, and lies 0.6 Å off the site. At a charge of −2, it has 2 La at 2.13 Å, where S had 1 P at 2.04 Å and 2 La at 2.94 to 2.98 Å (of which 1 P is now 2.71 Å away), and lies 1.3 Å off the site, and one La atom has moved 0.8 Å towards the defect's site. At a charge of +1 the defect has the trapped hole. It is shared by two S, which close from 3.73 to 3.20 Å and hold 38% and 36% of its orbital.", "Formation energy, not settled: 0.51 eV with the Fermi level in mid-gap (0.27 eV at the valence-band top and 0.38 eV at the conduction-band bottom), under the conditions of growth that favour the defect most, with chemical potentials, counted from the elements at 0 K, of −3.03 eV for O and 0.00 eV for S, in equilibrium with solid LaPO₄ from the Materials Project.", "At a charge of +1 the defect can capture an electron from the conduction-band bottom, which frees 3.30 eV. Its luminescence isn't settled, since its levels aren't, so these numbers are only for information. The atoms then move, by 5.2 amu^½ Å in mass-weighted distance, and give 0.72 eV to phonons, so the emission peaks at 2.58 eV. Of that relaxation, 0.16 eV is the correction for the cell's size, mostly for the ions' polarisation beyond it. The motion and its forces are only those within the cell. By the forces that set off that motion, the phonons' mean energy is 33 meV, and so the Huang–Rhys factor is 22. That makes the band 0.36 eV wide at half its height in the cold, and 0.48 eV at 300 K. The two states' parabolas cross 2.3 eV up, which is the classical barrier to capture without light. Any error in HSE06's gap passes into these energies.", "At a charge of +2 at least one starting structure didn't settle, or rearranged the whole cell, and is left out. Much of the conduction-band bottom lies on La, whose 4f levels r²SCAN+rVV10 misplaces, so the defect's levels are less sure than usual. That near the conduction-band bottom, and at so high a charge, (0/−2) may not lie in the gap at all, given the error of the correction for the cell's size. (0/−2) lies inside r²SCAN+rVV10's own conduction band, and is in the gap only if it really stays put while that edge moves to HSE06's.", "These further numbers aren't settled. Another state at a charge of +2 isn't counted, since the whole cell rearranged. If it is counted, then by r²SCAN+rVV10's own states, at +2, +1, 0, −1 and −2, without the trapped one, (+2/0) lies 0.24 eV above the valence-band top.", "The remaining notes are on the crystal's structure and ground state.", "Learned potentials relaxed some other structures of this formula and put them higher, and DFT didn't calculate them, so one may still be lower."]}, "run_times": {"this_property": ["Our DFT code, r²SCAN single point (48 atoms, 2×2×2 k-mesh): 24 s on 4 vCPUs (AMD EPYC).", "Our DFT code, r²SCAN single point (48 atoms, 32 k-points): 17 s on 16 vCPUs (AMD EPYC).", "Our DFT code, r²SCAN single point with band energies, 4 runs (48 atoms): from 15 s (2×2×2 k-mesh, bands at 11 k-points) to 32 s (2×2×2 k-mesh, bands at 32 k-points) on 16 vCPUs (AMD EPYC), summing to 81 s.", "Our DFT code, HSE06 single point with band energies (48 atoms, 9 k-points, bands at 2 k-points): 6.1 min on 32 vCPUs (AMD EPYC).", "Our DFT code, r²SCAN DFPT Γ-point phonons, permittivity and Born charges with their ground state (48 atoms, 16 k-points, further k-points of its own for the field's response): 2.8 min on 16 vCPUs (AMD EPYC).", "pydefect, finite-size charge corrections, 24 runs: 1 to 4 s each on 4 vCPUs (AMD EPYC), summing to 53 s.", "Its runs, timed or not, include those on the perfect crystal, and any on an element, but not those behind its hull of competing phases."]}}